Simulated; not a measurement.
{"formula": "Sr3InP", "space_group": "C2/m", "property": "optical response and colour of a metal", "method": {"name": "r²SCAN+rVV10", "program": "dft", "known_error": "In our tests on 21 metals, its reflectance near 633 nm missed the measured one by 4 percentage points in the median, but by 19 to 28 in copper, TiN and AuAl₂, and in an earlier test by 38 in VN."}, "notes": ["The spectrum is that of independent particles, without local fields or spin–orbit coupling. The free electrons' damping isn't calculated, but taken as 0.1 eV. The transitions between bands are smeared by 0.1 eV, and their lifetimes, which would smooth peaks and dips, are left out.", "A reflectance is a flat surface's at normal incidence, and the colour is that of its mirror reflection in daylight. They and ε are means over polarisations. The film is free-standing and has that mean ε, and the sunlight is AM1.5G. The sphere is far smaller than the wavelength, and a value for a range is a mean over photon energy.", "The lowest plasmon is taken as the first energy at which ε₁ rises through zero with an ε₂ under 2, or under 5 if that zero is sharp. The strongest peak of energy loss can lie far higher. Over 8 eV ε₁ often grazes zero, so the plasmon can be many eV wide, and another zero could have counted. Its energy hasn't been tested against measurement."], "structure": {"cell": {"a": 13.725, "b": 5.977, "c": 9.32, "beta": 105.85}, "sites": [["Sr", "4i", 0.08, 0, 0.2137], ["Sr", "4i", 0.1821, 0, 0.6362], ["Sr", "4i", 0.3593, 0, 0.1025], ["In", "4i", 0.4136, 0, 0.5592], ["P", "4i", 0.1394, 0, 0.9322]], "relaxed_in": "r²SCAN+rVV10", "starting_structure": "a calculated one from the Alexandria database"}, "values": {"unscreened_plasma_energy_of_free_electrons_eV": 1.55, "least_unscreened_plasma_energy_over_polarisations_eV": 0.49, "polarisation_of_plasmon_and_onset": "in the direction in which the crystal conducts best", "lowest_plasmon_eV": 10.24, "interband_onset_eV": null, "reflectance_percent": {"450 nm": 37, "550 nm": 41, "633 nm": 41, "650 nm": 41}, "permittivity_at_633_nm": {"ε1": 4.9, "ε2": 13}, "interband_ε2": {"0.5 eV": 8.1, "0.75 eV": 10, "1 eV": 8.7, "1.25 eV": 8.6, "1.5 eV": 11, "2 eV": 12, "3 eV": 7.9, "5 eV": 3.5}, "colour_CIELAB": {"L*": 70, "a*": -2, "b*": 4, "C*": 4}, "sunlight_absorbed_by_an_opaque_piece_percent": 60, "daylight_through_a_10_nm_film_percent": 37, "width_of_hyperbolic_range_eV": 0.31, "absorption_of_a_small_sphere_in_water_um2_per_um3": {"400 to 700 nm": 21, "700 to 1350 nm": 6.3}, "mean_interband_ε2_from_800_to_2500_nm": 9.3}, "ground_state": {"method": "r²SCAN+rVV10", "program": "dft", "energy_above_hull_meV_per_atom": 70, "magnetic_order": "none"}, "notes_on_the_results": {"notes": ["The free electrons' plasma energy is 1.55 eV (2.5 along a, 0.9 along b and 0.5 perpendicular to the ab plane). The plasmon is given for light polarised in the direction in which the crystal conducts best. That polarisation's ε₁ first rises through zero at 0.72 eV, but with an ε₂ of 9.3 that is too damped to count as a plasmon. The lowest zero that is sharp, or has little loss, is the plasmon at 10.24 eV.", "Up to 8 eV, the mean ε₂ of the transitions between bands has a local peak of 13 at 1.9 eV. For light polarised in the direction in which the crystal conducts best, the ε₂ of the transitions between bands is already over 1 at 0.3 eV, the lowest energy that is looked at, so no onset is given. A clear window, in which it stays under 1 just above the plasmon, is looked for only where the plasmon lies under 5 eV.", "At 633 nm, by axis, ε is 0.19 + 19i at 4° from c, 3.2 + 8.8i nearly perpendicular to the bc plane and 11 + 10i along b. Depending on the polarisation, the reflectance runs from 34 to 53%, a contrast of 19 points.", "The absorption of a small sphere of it in water has no strong, clear peak between 0.5 and 5 eV, but rises to 80 μm² per μm³ by 5 eV. The sphere's plasmon needs ε₁ near −3.5 and a small ε₂.", "From 0.32 eV to 0.63 eV the crystal is hyperbolic: ε₁ is negative for one polarisation and positive for another, and in both larger in size than ε₂. The loss matters least at 0.48 eV, where ε is −30 + 18i at 3° from a and 15 + 1.2i nearly perpendicular to the ab plane. Its lower end is set by the negative ε₁, and just beyond it ε is −66 + 66i along a. Its upper end is set by the negative ε₁, and just beyond it ε is −8.4 + 8.5i nearly perpendicular to the bc plane."]}, "run_times": {"this_property": ["r²SCAN+rVV10 single point with independent-particle optics (10 atoms, 192 k-points, 176 bands, k·p interpolation between the k-points): 60 s on 16 vCPUs (AMD EPYC)."]}}